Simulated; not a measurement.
{"formula": "C6H5FeO5S", "space_group": "C2/c", "property": "Mössbauer parameters", "of": {"nucleus": "57Fe"}, "method": {"name": "r²SCAN+rVV10", "program": "dft", "known_error": "In our tests its isomer shifts missed 37 measured ones by 0.07 mm/s on average, and its splittings were typically a quarter off, but far more in FeSi, FeP and FeSe and where d orbitals are nearly degenerate."}, "notes": ["The parameters are for atoms at rest. Velocities are for the γ ray of 14.41 keV. The splitting has the sign of eQVzz, for the excited level's tabulated quadrupole moment Q of +160 mb (Stone, IAEA, INDC(NDS)-0833, 2021).", "The isomer shift is against α-iron, at room temperature, from the density at the nucleus by a straight line that is fitted to the measured shifts of 37 sites.", "The remaining notes are on the crystal's structure and ground state.", "In a crystal of molecules, the gap in r²SCAN+rVV10 was typically 35 to 45% narrower than by G₀W₀ in our tests."], "values": {"sites": {"Fe": {"isomer_shift_mm_per_s": -0.2, "quadrupole_splitting_mm_per_s": -0.84, "Vzz_1e21_V_per_m2": -4.98, "asymmetry": 0.26, "Vzz_axis": "at 72° to its shortest bond (to C)"}}}, "structure": {"cell": {"a": 24.081, "b": 5.696, "c": 16.91, "beta": 133.04}, "sites": [["Fe", "8f", 0.0686, 0.1807, 0.3397], ["H", "8f", 0.0028, 0.3314, 0.0389], ["H", "8f", 0.0656, 0.1128, 0.1385], ["H", "8f", 0.2029, 0.1194, 0.6303], ["H", "8f", 0.2514, 0.3399, 0.8388], ["H", "8f", 0.2462, 0.0243, 0.2541], ["C", "8f", 0.0514, 0.2989, 0.1245], ["C", "8f", 0.0692, -0.0163, 0.4203], ["C", "8f", 0.1121, -0.0245, 0.3186], ["C", "8f", 0.1185, 0.4436, 0.1633], ["C", "8f", 0.1495, 0.3513, 0.4423], ["C", "8f", 0.2507, 0.5063, 0.8064], ["O", "8f", 0.0708, 0.1415, 0.975], ["O", "8f", 0.115, 0.3915, 0.6149], ["O", "8f", 0.1411, 0.1567, 0.8057], ["O", "8f", 0.1822, 0.367, 0.2592], ["O", "8f", 0.2018, 0.4625, 0.5081], ["S", "8f", 0.0235, 0.4018, 0.1954]], "relaxed_in": "r²SCAN+rVV10", "starting_structure": "a measured one from the Crystallography Open Database"}, "ground_state": {"method": "r²SCAN+rVV10", "program": "dft", "energy_above_hull_meV_per_atom": 260, "magnetic_order": "none"}, "notes_on_the_results": {"notes": ["By Löwdin's projections, Fe's d orbitals hold 6.91 electrons, and dxy + dx²−y² − (dxz + dyz)/2 − dz² is −0.17, with z along the axis of Vzz. These counts move charge from anions to cations, so they compare only between sites with like neighbours, and to about 0.03 electron. A positive imbalance makes Vzz more positive, but uneven p orbitals, which aren't counted, often outweigh it.", "The remaining notes are on the crystal's structure and ground state.", "Its volume ends 8% smaller than in the measured structure from which it began. The calculation leaves out thermal and zero-point expansion."]}, "run_times": {"this_property": ["r²SCAN+rVV10 single point with electric field gradients (72 atoms, 60 k-points): 53 s on 16 vCPUs (Intel Xeon).", "r²SCAN+rVV10 single point (72 atoms, 60 k-points): 2.0 min on 16 vCPUs (Intel Xeon).", "Together these used 47 vCPU-minutes."]}}